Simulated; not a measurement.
{"formula": "Ag14Mn2Se9", "space_group": "P-3", "property": "relaxed structure and formation energy", "method": {"name": "r²SCAN", "program": "dft", "known_error": "On magnetic metals in our tests, it missed measured formation enthalpies by 0.08 eV per atom and volumes by 2% on average. Its competing phases and elements may have used any of our builds. Put on one zero, their energies agreed within 0.13 meV per atom in nine of ten, but about one magnetic run in fifty ended in another state."}, "notes": ["A learned potential took the relaxation's first steps, and DFT finished it. No distortion of lower symmetry was looked for, except any that an order of spins or orbitals brings, so the crystal may be unstable against one.", "The hull is built from a list of measured and predicted phases of these elements, in the same method. Most of those were relaxed by a learned potential and then loosely by DFT, which in a few left the potential's cell as it was.", "In our tests the cohesive energies of 22 transition metals missed by 0.4 eV per atom on average, and a compound carries its elements' errors in proportion.", "A label such as Ag1 counts that element's sites, in the structure's order.", "The formation energy is relative to fcc Ag, antiferromagnetic δ-Mn (lower in r²SCAN than its usual form) and trigonal Se.", "Our list of phases has no other structure of this formula, so none was compared.", "r²SCAN can give a metal moments that are too large, or that the real one lacks, and can choose the wrong order."], "caution": "Some of these results are doubtful; see the notes after them.", "values": {"formation_energy_eV_per_atom": -0.215, "energy_above_hull_meV_per_atom": 47, "cohesive_energy_eV_per_atom": 2.99, "band_gap_eV": 0.0, "states_at_fermi_level_per_eV_per_atom": 0.008, "unenhanced_sommerfeld_coefficient_mJ_per_K2_per_mol_of_atoms": 0.019, "density_g_per_cm3": 6.87, "volume_Å3_per_atom": 22.54, "magnetic_order": "antiferromagnetic", "kind_of_order_is_decided_in_this_method": true, "net_moment_μB_per_formula_unit": 0.0, "dimensions_of_bonding": 3, "is_polar": false, "nearest_neighbours_Å": {"Mn–Se": 2.54, "Ag–Se": 2.66}, "neighbours": {"Ag1": "4 Se (1 at 2.76 and 3 at 2.87 Å) and 6 Ag (3 at 2.96 and 3 at 3.20 Å) [AgSe₄ tetrahedron]", "Ag2": "4 Se at 2.71 to 2.81 Å, 4 Ag (1 at 2.96, 2 at 2.97 and 1 at 3.52 Å) and 1 Mn at 3.15 Å", "Ag3": "4 Se at 2.66 to 2.83 Å and 4 Ag (2 at 3.14, 1 at 3.15 and 1 at 3.20 Å) [AgSe₄ tetrahedron, angles 95 to 119°]", "Mn": "4 Se (1 at 2.54 and 3 at 2.59 Å) and 3 Ag at 3.15 Å [MnSe₄ tetrahedron, angles 106 to 113°]", "Se1": "8 Ag (6 at 2.74 and 2 at 2.76 Å)", "Se2 and Se3": "1 Mn at 2.54 to 2.59 Å and 6 Ag at 2.66 to 2.87 Å"}, "lowest_mixture_of_other_formulas": [{"formula": "Ag2Se", "space_group": "P2_12_12_1", "share_of_atoms": 0.84, "formation_energy_eV_per_atom": -0.132, "structure_is_from": "the Materials Project"}, {"formula": "MnSe", "space_group": "F-43m", "share_of_atoms": 0.16, "formation_energy_eV_per_atom": -0.94, "structure_is_from": "the Materials Project"}], "energy_above_that_mixture_meV_per_atom": 47}, "structure": {"cell": {"a": 7.723, "c": 10.912}, "sites": [["Ag", "2c", 0, 0, 0.2526], ["Ag", "6g", 0.0057, 0.3076, 0.4169], ["Ag", "6g", 0.0357, 0.3521, 0.9192], ["Mn", "2d", "1/3", "2/3", 0.263], ["Se", "1a", 0, 0, 0], ["Se", "2d", "1/3", "2/3", 0.0301], ["Se", "6g", 0.0013, 0.6452, 0.3282]], "relaxed_in": "r²SCAN", "before_relaxation": {"source": "a calculated one from the Alexandria database", "space_group": "P-3", "cell": {"a": 7.77, "c": 10.977}, "sites": [["Ag", "2c", 0, 0, 0.252], ["Ag", "6g", 0.008, 0.3135, 0.4165], ["Ag", "6g", 0.0336, 0.3526, 0.9189], ["Mn", "2d", "1/3", "2/3", 0.2638], ["Se", "1a", 0, 0, 0], ["Se", "2d", "1/3", "2/3", 0.0317], ["Se", "6g", 0.0024, 0.6471, 0.3279]]}}, "notes_on_the_results": {"notes": ["The states at the Fermi level are averaged over about 0.1 eV. The mesh of k-points doesn't resolve so few, so they and the Sommerfeld coefficient are only rough.", "Through its 4 Se, Ag1 shares edges with 6 Ag, and corners with 10 Ag (Ag–Se–Ag 99 to 180°) and 3 Mn. Through its 4 Se, Ag2 shares edges with 4 Ag and 1 Mn, and corners with 12 Ag (Ag–Se–Ag 96 to 176°) and 2 Mn. Through its 4 Se, Ag3 shares edges with 4 Ag and 1 Mn, and corners with 14 Ag (Ag–Se–Ag 101 to 180°) and 1 Mn. Through its 4 Se, Mn shares edges with 6 Ag, and corners with 12 Ag.", "The MnSe in the mixture lies 40 meV per atom below its usual form, which is in space group Fm-3m (COD 1541251).", "Any gap is under 0.05 eV, as the valence and conduction bands touch or nearly do. They are at most 0.01 eV apart.", "Its bands, in r²SCAN, touch or overlap only slightly, and that functional can close a real gap."]}, "run_times": {"relaxation_and_ground_state": ["The learned potential PET-OMat, first guess at the structure, which DFT may not use (25 atoms): 9 s on 4 vCPUs (AMD EPYC).", "r²SCAN single point (25 atoms, 18 k-points, spin-polarised): 54 s on 4 vCPUs (Intel Xeon).", "r²SCAN single point, 11 runs (spin-polarised): from 29 s (25 atoms, 72 k-points, light settings) to 5.7 min (50 atoms, 96 k-points) on 16 vCPUs, summing to 20 min.", "r²SCAN relaxation (25 atoms, 81 k-points, spin-polarised, 4 steps): 24 s on 16 vCPUs (AMD EPYC).", "r²SCAN single point with band energies, 3 runs (50 atoms, 96 k-points, spin-polarised): from 2.5 min (bands at 15 k-points) to 8.4 min (bands at 124 k-points) on 16 vCPUs, summing to 13 min.", "Together these used 9.2 vCPU-hours."]}}